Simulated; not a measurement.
{"formula": "AlSbO3", "space_group": "R-3", "property": "orbital make-up of the electronic states", "method": {"name": "r²SCAN+rVV10, with Löwdin's projections of the states", "program": "our DFT code", "known_error": "In our tests on 61 crystals, our DFT code and VASP agreed within 0.05 eV on a centre and 1 point on a share nine times in ten, but another choice of orbitals often changes a share by 10 to 60% of itself, and typically moves a centre by 0.1 eV, or by 0.3 for an early metal's d and 0.7 for a metal's p."}, "notes": ["Our DFT code projects the states on free atoms' orbitals, made orthogonal by Löwdin's method, and our own script averages over energy, so counts and shares are approximate.", "A shell's centre is the mean energy of the middle 80% of its filled states, over all its element's atoms, and its marks are the means around their 10% and 90% points. Its count includes its share of the bonds, so a formally empty shell has one too.", "What a shell has below the lowest energy that is counted, as in the 2s bands of N, O and F, is left out, so its count can be short.", "Energies are from the valence-band top, and states are counted down to −12 eV, or −17 for Sb 5s. A shell may have gaps between its marks, so its centre is a mean and needn't be a level. Weight in a distant band can pull a mark far out, and the centre too.", "The shares of the highest filled and the lowest empty state are means over any states that are degenerate with them. Those within 0.3 eV can differ, since a flatter band nearby can outweigh that state.", "The rest of the states lies in shells that aren't named, such as most elements' outer s, or in no orbital, as between the atoms.", "These states are calculated without spin–orbit coupling, which would split Sb 5p.", "The remaining notes are on the crystal's structure and ground state.", "The gap in r²SCAN+rVV10 is typically 20 to 30% too narrow, by our tests."], "caution": "The crystal's structure or ground state is in some doubt; see the notes after the results.", "structure": {"cell": {"a": 4.869, "c": 20.296}, "sites": [["Al", "6c", 0, 0, 0.1667], ["Sb", "6c", 0, 0, 0.4013], ["O", "18f", 0.0003, 0.3528, 0.5511]], "relaxed_in": "r²SCAN+rVV10", "starting_structure": "a calculated one from the Alexandria database"}, "values": {"filled_shells": {"Al 3p": {"electrons_per_atom": 0.7, "centre_eV": -4.47, "lower_mark_eV": -6.7, "upper_mark_eV": -2.2}, "Sb 5s": {"electrons_per_atom": 1.4, "centre_eV": -6.57, "lower_mark_eV": -9.2, "upper_mark_eV": -1.0}, "Sb 5p": {"electrons_per_atom": 1.6, "centre_eV": -3.66, "lower_mark_eV": -6.2, "upper_mark_eV": -1.1}, "O 2p": {"electrons_per_atom": 5.1, "centre_eV": -3.41, "lower_mark_eV": -6.8, "upper_mark_eV": -1.3}}, "shares_within_0.3_eV_of_the_valence_band_top_percent": {"O 2p": 53, "Sb 5s": 24, "Sb 5p": 21, "Al 3p": 1, "the rest": 2}, "shares_within_0.3_eV_of_the_conduction_band_bottom_percent": {"Sb 5p": 63, "O 2p": 16, "Al 3p": 2, "Sb 5s": 1, "the rest": 18}, "shares_of_the_highest_filled_state_percent": {"O 2p": 51, "Sb 5s": 25, "Sb 5p": 21, "the rest": 2}, "shares_of_the_lowest_empty_state_percent": {"Sb 5p": 64, "O 2p": 15, "Al 3p": 2, "the rest": 18}}, "ground_state": {"method": "r²SCAN+rVV10", "program": "our DFT code", "energy_above_hull_meV_per_atom": 1, "magnetic_order": "none"}, "notes_on_the_results": {"notes": ["The remaining notes are on the crystal's structure and ground state.", "Learned potentials relaxed some other structures of this formula and put them higher, and DFT didn't calculate them, so one may still be lower."]}, "run_times": {"this_property": ["Our DFT code, r²SCAN+rVV10 single point with density of states (10 atoms, 6×6×6 k-mesh, 14×14×14 k-mesh for the density of states): 18 s on 16 vCPUs (AMD EPYC)."]}}